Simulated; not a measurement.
{"formula": "ErPdSb", "space_group": "F-43m", "property": "relaxed structure and ground state", "method": {"name": "AM05", "program": "VASP 6.6.1", "in_general": "The crystal is relaxed with density functional theory in VASP, a plane-wave PAW code, using AM05, a GGA functional, with spin. DFT starts from a learned potential's guess (PET-MAD or PET-OMat) where that lies near the starting structure, and from the starting structure too where the guess goes far. A few collinear magnetic orders are tried wherever a moment survives, and the relaxation keeps the starting symmetry unless such an order lowers it. All this is at 0 K, for perfectly ordered crystals, without zero-point energy, spin–orbit coupling, a Hubbard U or long-range dispersion forces. VASP gives the energies, forces and stresses, and our own optimiser moves the atoms and the cell, with the stress corrected for the finite cutoff.", "caveats": ["Holding 4f in the core can leave false steps in formation energy against La and Lu, which keep it in the valence. We haven't measured them in AM05. A frozen 4f shell overstates the lanthanides' contraction. In our r²SCAN tests against measured cells, insulators' volumes were typically 2% too large with Pr or Nd and 1 to 2% too small with Dy to Tm, against 0.5% too large with Y, La or Lu.", "Our PAW files hold the 4f electrons of Er in the core, as those of a trivalent ion, so its 4f moments and levels are left out unless a method treats that shell by name."]}, "notes": ["Er is calculated as trivalent, with its 4f electrons held in the core, so their moment and levels are left out.", "Holding 4f in the core can leave false steps in formation energy against La and Lu, which keep it in the valence. We haven't measured them in AM05. A frozen 4f shell overstates the lanthanides' contraction. In our r²SCAN tests against measured cells, insulators' volumes were typically 2% too large with Pr or Nd and 1 to 2% too small with Dy to Tm, against 0.5% too large with Y, La or Lu."], "values": {"volume_Å3_per_atom": 22.47, "density_g_per_cm3": 9.74, "formation_energy_eV_per_atom": -1.129, "band_gap_eV": 0.24, "least_direct_gap_eV": 0.97, "magnetic_order_without_4f_moments": "none"}, "structure": {"cell": {"a": 6.46}, "sites": [["Er", "4a", 0, 0, 0], ["Pd", "4c", 0.25, 0.25, 0.25], ["Sb", "4b", 0.5, 0.5, 0.5]], "relaxed_in": "AM05", "starting_structure": "a calculated one from the Materials Project", "before_relaxation": {"space_group": "F-43m", "cell": {"a": 6.524}, "sites": [["Er", "4a", 0, 0, 0], ["Pd", "4c", 0.25, 0.25, 0.25], ["Sb", "4b", 0.5, 0.5, 0.5]]}}, "notes_on_the_results": {"notes": ["Relaxed ErPdSb: space group F-43m, 3 atoms in the primitive cell, 22.47 Å³ per atom, 9.74 g/cm³", "Neighbours: Er has 4 Pd at 2.80 Å and 6 Sb at 3.23 Å. Pd has 4 Sb at 2.80 Å and 4 Er at 2.80 Å. Sb has 4 Pd at 2.80 Å and 6 Er at 3.23 Å.", "Formation energy: −1.129 eV per atom, from hcp Er (space group P6_3/mmc), fcc Pd (space group Fm-3m) and rhombohedral Sb (space group R-3m).", "Magnetism: no moments survive from a start with parallel spins. Er's 4f moment is left out, since its 4f electrons are held in the core.", "Band gap (AM05): 0.24 eV, indirect, from Γ to X. The least direct gap is 0.97 eV, at a point near k = (0.07, 0.05, 0). Here k is in the reciprocal axes of the conventional cell."]}, "run_times": {"this_calculation": ["VASP, AM05 single point, 3 runs (3 atoms): from 15 s (4×4×4 k-mesh, spin-polarised, light settings) to 19 s (8×8×8 k-mesh) on 16 vCPUs, summing to 51 s.", "The learned potential PET-OMat, finite-difference Hessian to precondition DFT's relaxation (3 atoms): 15 s on 4 vCPUs (AMD EPYC).", "VASP, AM05 relaxation (3 atoms, 5×5×5 k-mesh, 3 steps): 29 s on 16 vCPUs (AMD EPYC).", "VASP, AM05 single point with band energies, 3 runs (3 atoms, 7×7×7 k-mesh): from 18 s (bands at 15 k-points) to 36 s (bands at 109 k-points) on 16 vCPUs, summing to 84 s.", "Together these used 45 vCPU-minutes."]}}